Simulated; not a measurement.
{"formula": "CsPb2PuBr8", "space_group": "P2/m", "property": "relaxed structure and formation energy", "method": {"name": "r²SCAN+rVV10", "program": "dft", "known_error": "On compounds of Pa to Cm in our tests, with or without rVV10, it missed over 50 measured formation enthalpies by 0.07 to 0.08 eV per atom and 147 volumes by 2.2% on average."}, "notes": ["A learned potential took the relaxation's first steps, and DFT finished it. No distortion of lower symmetry was looked for, except any that an order of spins or orbitals brings, so the crystal may be unstable against one.", "The values with spin–orbit coupling rest on a further run, with no atom moved and the spins started along c. All the others leave it out. With Pa to Cm we haven't tested the coupling's effect on the formation energy against measurement, and it can differ much between functionals and between programs.", "The hull is built from a list of measured and predicted phases of these elements, in the same method. Most of those were relaxed by a learned potential and then loosely by DFT, which in a few left the potential's cell as it was.", "In our tests the cohesive energies of Th to Cm missed by up to 1 eV per atom.", "Without spin–orbit coupling, which lowers free atoms of Tl, Pb, Bi and Po, the cohesive energy is too high.", "The density takes Pu's mass number as 244.", "A label such as Br1 counts that element's sites, in the structure's order.", "The formation energy is relative to bcc Cs, fcc Pb, distorted δ-Pu (not its usual form, antiferromagnetic in r²SCAN+rVV10, unlike the real metal) and solid Br₂.", "Our list of phases has no other structure of this formula, so none was compared.", "A partly filled 5f shell has several states in r²SCAN, and a calculation can end in one that is up to 0.1 eV per atom above the lowest, with another gap and another ranking of the magnetic orders.", "The moments on plutonium are the spins alone, without the orbital moment, which opposes the spin and is usually as large or larger. The real moments on plutonium, and their order, may be quite different, or they may vanish. With five 5f electrons plutonium's real moment is about 1 μB at most, and with six it is zero, so a larger spin here doesn't mean a larger real moment.", "Plutonium has no stable isotope, so this crystal is radioactive.", "With spin–orbit coupling a gap in r²SCAN+rVV10 is usually too narrow, so it needn't be nearer the real one than the gap without.", "r²SCAN+rVV10 can choose the wrong magnetic order, or give one to a crystal that really has none."], "caution": "Some of these results are doubtful; see the notes after them.", "structure": {"cell": {"a": 7.048, "b": 9.412, "c": 6.938, "beta": 90.91}, "sites": [["Cs", "1a", 0, 0, 0], ["Pb", "2l", 0.5, 0.2498, 0.5], ["Pu", "1b", 0, 0.5, 0], ["Br", "2m", 0.2557, 0, 0.5799], ["Br", "2n", 0.236, 0.5, 0.6556], ["Br", "4o", 0.2651, 0.2922, 0.1373]], "relaxed_in": "r²SCAN+rVV10", "before_relaxation": {"source": "a calculated one from the Alexandria database", "space_group": "P2/m", "cell": {"a": 7.074, "b": 9.529, "c": 7.279, "beta": 91.04}, "sites": [["Cs", "1a", 0, 0, 0], ["Pb", "2l", 0.5, 0.2502, 0.5], ["Pu", "1b", 0, 0.5, 0], ["Br", "2m", 0.2655, 0, 0.5986], ["Br", "2n", 0.2429, 0.5, 0.6766], ["Br", "4o", 0.253, 0.2939, 0.1546]]}}, "values": {"formation_energy_eV_per_atom": -1.447, "energy_above_hull_meV_per_atom": 97, "cohesive_energy_eV_per_atom": 3.33, "band_gap_eV": 0.88, "gap_is_direct": true, "least_direct_gap_eV": 0.88, "density_g_per_cm3": 5.16, "volume_Å3_per_atom": 38.35, "magnetic_order": "ferromagnetic", "kind_of_order_is_decided_in_this_method": false, "net_moment_μB_per_formula_unit": 5.0, "formation_energy_with_spin_orbit_eV_per_atom": -1.39, "band_gap_with_spin_orbit_eV": 0.77, "dimensions_of_bonding": 3, "is_polar": false, "nearest_neighbours_Å": {"Pu–Br": 2.86, "Pb–Br": 2.97, "Cs–Br": 3.45}, "neighbours": {"Cs": "6 Br at 3.45 Å [CsBr₆ octahedron, angles 74 to 106°; 2 more Br at 4.38 Å]", "Pb": "6 Br (2 at 2.97, 2 at 3.02 and 2 at 3.20 Å) [PbBr₆ octahedron, angles 75 to 105°]", "Pu": "6 Br (4 at 2.86 and 2 at 2.93 Å) [PuBr₆ octahedron, angles 84 to 96°]", "Br1": "2 Pb at 2.97 Å (105° apart) and 1 Cs at 3.45 Å", "Br2": "1 Pu at 2.93 Å and 2 Pb at 3.20 Å", "Br3": "1 Pu at 2.86 Å, 1 Pb at 3.02 Å and 1 Cs at 3.45 Å"}, "lowest_mixture_of_other_formulas": [{"formula": "CsPu2Br7", "space_group": "Pnma", "share_of_atoms": 0.417, "formation_energy_eV_per_atom": -1.999, "structure_is_by_analogy": true}, {"formula": "CsPb2Br5", "space_group": "I4/mcm", "share_of_atoms": 0.333, "formation_energy_eV_per_atom": -1.345, "structure_is_from": "the Materials Project"}, {"formula": "PbBr2", "space_group": "Pnma", "share_of_atoms": 0.25, "formation_energy_eV_per_atom": -1.055, "structure_is_from": "the Materials Project"}], "energy_above_that_mixture_meV_per_atom": 97}, "notes_on_the_results": {"notes": ["The lowest orders that were compared lie within 1 meV per magnetic atom of each other, so in this method the crystal would order only below about 10 K, if at all, unless other pairs of spins couple more strongly.", "Through its 6 Br, Pb shares edges with 2 Pb, and corners with 4 Pu. Through its 6 Br, Pu shares corners with 8 Pb. That count leaves out Cs.", "The magnetic order is undecided, since the lowest states are too close to rank with confidence.", "The band gap is direct, at the zone-boundary point k = (0, 0.5, 0). Both edges of the gap belong to the majority spin. The conduction bands are as low at the zone-boundary point k = (0.5, 0.5, −0.5), to within 0.01 eV. r²SCAN puts the filled 5f levels of plutonium too high and the empty ones too low, so the real gap may be much wider than r²SCAN's, as it was by 1.5 to 2 eV in our tests of three dioxides. Here k is in the reciprocal axes of the conventional cell.", "Spin–orbit coupling changes the gap by at most a third, and on average narrows the direct gaps by under a third of the least one, so the bands are taken not to be inverted by it."]}, "run_times": {"relaxation_and_ground_state": ["The learned potential PET-OMat, first guess at the structure, which DFT may not use (12 atoms): 7 s on 4 vCPUs (AMD EPYC).", "r²SCAN+rVV10 single point (12 atoms, 24 k-points, spin-polarised): 3.0 min on 4 vCPUs (Intel Xeon).", "r²SCAN+rVV10 single point, 12 runs (spin-polarised): from 16 s (12 atoms, 32 k-points, light settings) to 2.8 min (24 atoms, 16 k-points, light settings) on 16 vCPUs, summing to 15 min.", "r²SCAN+rVV10 relaxation, 4 runs (spin-polarised): from 86 s (12 atoms, 36 k-points, 6 steps) to 5.5 min (12 atoms, 24 k-points, 12 steps) on 16 vCPUs, summing to 15 min.", "r²SCAN+rVV10 single point with band energies, 3 runs (12 atoms, spin-polarised): from 71 s (36 k-points, bands at 15 k-points) to 2.5 min (96 k-points, bands at 32 k-points) on 16 vCPUs (Intel Xeon), summing to 5.5 min.", "r²SCAN+rVV10+SOC single point with band energies, 2 runs (12 atoms, 36 k-points): 9.5 min (bands at 15 k-points) and 31 min (with a search for the band edges over many further k-points) on 16 vCPUs (Intel Xeon).", "Together these used 20 vCPU-hours."]}}